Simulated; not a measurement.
{"formula": "Ca3IrAl3Ge2", "space_group": "P-62m", "property": "Mössbauer parameters", "of": {"nucleus": "193Ir"}, "method": {"name": "r²SCAN", "program": "dft", "known_error": "These runs use's own PAW data, which differ from the ground state's."}, "notes": ["Spin–orbit coupling is left out, which can move the gradients at and beside Ir. In our tests it moved some heavy elements' by next to nothing, and Bi's in Bi₂Se₃ by over half."], "structure": {"cell": {"a": 6.939, "c": 4.34}, "sites": [["Ca", "3f", 0.4225, 0, 0], ["Ir", "1a", 0, 0, 0], ["Al", "3g", 0.7729, 0, 0.5], ["Ge", "2d", "1/3", "2/3", 0.5]], "relaxed_in": "r²SCAN", "starting_structure": "a calculated one from the Alexandria database"}, "values": {"sites": {"Ir": {"isomer_shift_mm_per_s": 0.65, "quadrupole_splitting_mm_per_s": -2.38, "Vzz_1e21_V_per_m2": -15.4, "asymmetry": 0, "Vzz_axis": "along c"}}}, "ground_state": {"method": "r²SCAN", "program": "dft", "energy_above_hull_meV_per_atom": 75, "magnetic_order": "none"}, "notes_on_the_results": {"notes": ["The parameters are for atoms at rest. Velocities are for the γ ray of 73 keV. The splitting has the sign of eQVzz, for the ground level's tabulated quadrupole moment Q of +751 mb (Stone, IAEA, INDC(NDS)-0833, 2021).", "By Löwdin's projections in the DFT code, Ir's d orbitals hold 8.22 electrons, and dxy + dx²−y² − (dxz + dyz)/2 − dz² is +0.15, with z along the axis of Vzz. These counts move charge from anions to cations, so they compare only between sites with like neighbours, and to about 0.03 electron. A positive imbalance makes Vzz more positive, but uneven p orbitals, which aren't counted, often outweigh it.", "The isomer shift is against Ir metal, from the density at the nucleus by a straight line that is fitted to the measured shifts of 7 sites. So few sites make the known error itself unsure, and five of them are complex ions, which we calculated in salts of our own choice."]}, "run_times": {"this_property": ["r²SCAN single point with electric field gradients (9 atoms, 2,736 k-points): 1.8 min on 4 vCPUs (Intel Xeon).", "r²SCAN single point with electric field gradients on a coarser k-mesh as a check (9 atoms, 1,215 k-points): 53 s on 4 vCPUs (Intel Xeon).", "r²SCAN single point (9 atoms, 588 k-points): 20 s on 4 vCPUs (AMD EPYC).", "Together these used 12 vCPU-minutes."]}}